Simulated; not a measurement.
{"material": "amorphous SiO₂/largely crystalline HfO₂ with an oxide layer of 75% Sr and 25% Li", "family": "dipole layers between amorphous silica and largely crystalline hafnia", "design": {"dopant": "Sr", "codopant": "Li", "share": 25}, "added_cations_1e14_per_cm2": {"Li": 1.81, "Sr": 5.44}, "method": "Learned potentials made this structure. NEP89 quenched the two films, and PET-MAD relaxed them, and then, with every mass set to 25 u, melted the middle of the stack at 5000 K, held it at 3200 K for 4.5 ps, cooled it to 1400 K in 9 ps and then to 100 K, and relaxed it. r²SCAN at 500 eV (PAW, Γ point, dipole correction) then relaxed it for up to 12 steps, towards 0.12 eV/Å. Atoms tagged 0 stayed where the potentials put them, and those tagged 2 moved as one body. The undoped stacks' and crystalline oxides' values were calculated beforehand in the DFT code, with the same PAW files. A threshold shift is the vacuum step of a blank, which is the same stack with a layer of HfO₂, less this stack's.", "check_against_measurements": "This method missed its check: for six elements, differences between mean shifts were 0.32 V off, where 0.25 was allowed and predicting no change gives 0.44. That supports a large change's direction, and not its size. The other quantities are unchecked. No measured shift was compared for Li. Measured with Sr alone, in other stacks: the most negative of five caps of unknown dose (Kirsch et al., Applied Physics Letters, 2008), whose shifts were 0.25 to 0.6 V in size (Sivasubramani et al., VLSI Symposium 2007).", "limits": "There is no silicon channel, gate metal or fixed charge, and the layer was put at the interface by hand. The potentials have no explicit long-range electrostatics. PET-MAD's energies favour large dipoles more than r²SCAN's do, so it probably exaggerates differences between layers. The slab's free faces can set its gap. The melt's height is fixed by an assumed volume for each oxide, which the added thickness mostly repeats.", "note": "This is one small glass. Its step scatters from glass to glass by 0.6 to 1.2 V, depending on the layer, so only the mean of many is a prediction. A state's shares are as the DFT code divides it among the atoms, and another division would give other shares.", "zero_of_the_shifts": "The blank only adds HfO₂ to HfO₂, which should shift nothing, yet its vacuum step lies 0.26 ± 0.05 V from that of the stack with no layer, for an unknown cause. So the zero of these shifts is unsure by about that much, and those from the blank were mostly more negative than the measured ones.", "threshold_shift_of_all_cells_V": {"mean": -1.219, "standard_error": 0.075, "cells": 128, "mean_from_the_stack_with_no_layer": -0.954}, "r2SCAN": {"vacuum_step_hafnia_less_silica_eV": -0.458, "slab_gap_eV": 3.976, "highest_filled_state_shares": {"O": 0.94, "Si": 0.0, "Hf": 0.04, "Sr": 0.01, "Li": 0.0}, "lowest_empty_state_shares": {"O": 0.47, "Si": 0.03, "Hf": 0.44, "Sr": 0.05, "Li": 0.0}, "threshold_shift_V": -1.47, "largest_force_left_eV_per_angstrom": 0.096, "dopants": {"Li": {"effective_coordination_number": 3.25, "oxygen_bond_angstrom": 1.97, "share_of_its_oxygens_on_Si": 0.57, "share_of_its_oxygens_on_Hf": 0.43}, "Sr": {"effective_coordination_number": 4.63, "oxygen_bond_angstrom": 2.487, "share_of_its_oxygens_on_Si": 0.59, "share_of_its_oxygens_on_Hf": 0.45}}, "Si_O_Si_bridges": 44, "oxygens_on_one_Si": 8, "O_O_bonds": 0}, "structure_from_the_learned_potentials": {"cell_angstrom": [10.5, 10.5, 29.0], "elements": "O O O O Si O O Si Si Si O O Si O O O O Si Si O O O O O Si Si O Si O O O O O Si Si Si O Si Si Si Si O O O O O O Si O O O O O O O O O O Si Si Si O O Si O O Si O O O Si O O O O O Hf O O Hf O O O O Hf O O O O O O O Hf O Hf O Hf O O Hf O O Hf Hf Hf Hf O Hf Hf O O Hf O O Hf O O O O O O Hf Hf O Hf O O O O O Hf Hf Hf O O Hf O Hf O O Hf O O O Sr O Sr O Li O O Sr Li O Sr O Sr Sr O", "tags": "101101000001100010010001011001010111111110001101100101011110111010010001211112222122122111112211122211121112211212122121211121121212222212211222111111111111111", "positions_angstrom": [[2.296, 6.457, 10.604], [8.428, 9.501, 7.595], [1.143, 2.493, 9.845], [10.082, 6.304, 13.322], [6.46, 1.243, 6.119], [8.765, 4.23, 12.255], [7.334, 5.438, 5.836], [0.918, 10.482, 6.633], [5.293, 10.36, 8.364], [8.407, 6.592, 6.294], [3.147, 2.494, 6.202], [0.333, 9.153, 18.581], [7.467, 8.104, 11.465], [2.041, 4.934, 6.172], [6.105, 4.55, 8.086], [6.341, 0.931, 7.711], [5.095, 0.197, 9.95], [0.314, 2.493, 8.446], [7.405, 8.448, 8.291], [1.926, 9.782, 10.444], [0.814, 1.424, 7.356], [8.409, 8.034, 5.464], [5.873, 8.886, 7.902], [2.744, 3.9, 11.287], [0.693, 5.272, 7.04], [5.1, 8.976, 13.116], [6.086, 9.993, 13.823], [3.574, 0.929, 6.247], [9.287, 2.164, 8.839], [5.414, 2.821, 9.89], [3.861, 0.274, 7.723], [3.831, 9.701, 12.372], [2.281, 0.068, 5.735], [0.676, 9.432, 9.47], [3.31, 5.403, 11.247], [9.408, 5.756, 11.994], [6.105, 5.864, 13.915], [0.862, 6.508, 9.832], [8.98, 1.148, 10.067], [9.5, 2.804, 12.707], [2.347, 10.222, 11.983], [7.872, 6.982, 7.786], [10.147, 10.115, 5.684], [5.003, 0.852, 5.449], [8.011, 6.532, 11.589], [0.192, 7.957, 9.9], [0.218, 3.897, 7.705], [5.955, 1.434, 10.607], [2.453, 1.369, 11.875], [9.927, 5.966, 6.269], [1.153, 6.205, 8.268], [4.673, 5.254, 10.3], [7.592, 0.254, 5.458], [1.359, 9.826, 13.189], [3.555, 4.084, 8.213], [5.903, 8.106, 11.956], [3.799, 5.772, 12.718], [7.411, 0.891, 10.098], [1.688, 2.684, 11.376], [6.264, 4.364, 6.454], [4.573, 6.249, 14.141], [9.94, 10.395, 9.823], [10.345, 5.546, 10.655], [4.898, 4.13, 9.126], [9.266, 1.685, 11.563], [6.743, 2.852, 6.004], [3.355, 4.049, 6.587], [0.609, 3.121, 12.535], [0.94, 9.397, 7.837], [4.732, 4.597, 5.898], [8.635, 9.6, 5.986], [7.492, 8.442, 9.879], [4.62, 9.502, 21.736], [8.416, 7.727, 19.813], [8.578, 0.658, 19.851], [6.09, 4.137, 18.922], [9.77, 4.403, 18.176], [7.389, 0.756, 23.495], [2.091, 9.501, 21.529], [0.849, 2.503, 23.118], [7.388, 7.758, 23.507], [8.391, 9.504, 17.787], [7.388, 4.251, 23.502], [4.945, 4.257, 23.544], [4.778, 0.764, 17.875], [4.945, 7.751, 23.547], [4.624, 2.505, 21.73], [5.691, 9.386, 17.899], [9.023, 2.469, 17.998], [8.483, 4.311, 19.879], [3.342, 4.321, 19.985], [3.237, 6.079, 17.853], [6.094, 2.503, 23.124], [9.867, 9.502, 21.738], [4.832, 4.531, 17.185], [10.101, 4.329, 16.229], [7.259, 2.366, 19.247], [4.947, 0.755, 23.547], [7.34, 6.011, 21.546], [6.092, 9.502, 23.127], [8.366, 5.953, 17.81], [3.005, 7.778, 19.839], [9.815, 0.524, 18.006], [0.844, 6.003, 23.12], [2.439, 2.562, 19.388], [2.04, 9.704, 19.391], [1.038, 3.961, 19.011], [3.506, 7.753, 22.015], [6.088, 6.004, 23.127], [3.75, 2.742, 17.888], [8.868, 2.348, 14.084], [8.753, 7.755, 22.029], [10.467, 0.563, 16.154], [7.338, 9.504, 21.542], [7.028, 5.952, 19.368], [4.623, 6.005, 21.727], [10.201, 4.257, 23.549], [0.345, 6.316, 18.552], [2.142, 7.756, 23.493], [6.036, 0.77, 19.728], [9.869, 6.006, 21.734], [2.077, 5.83, 19.416], [7.09, 9.515, 19.431], [3.402, 0.736, 19.83], [3.509, 4.254, 22.012], [4.296, 0.839, 15.993], [6.093, 3.944, 15.91], [2.095, 2.506, 21.529], [3.142, 9.415, 17.763], [2.142, 4.25, 23.486], [4.505, 7.777, 18.284], [3.511, 0.753, 22.013], [8.757, 4.255, 22.027], [10.202, 0.754, 23.547], [9.871, 2.507, 21.735], [0.847, 9.501, 23.119], [1.069, 1.06, 18.925], [8.759, 0.754, 22.024], [2.142, 0.751, 23.483], [5.829, 7.678, 19.787], [9.52, 7.75, 17.902], [2.093, 6.01, 21.534], [10.2, 7.751, 23.551], [7.344, 2.509, 21.54], [1.144, 5.854, 15.244], [4.378, 7.893, 14.171], [2.335, 10.298, 15.479], [5.785, 6.342, 17.597], [7.292, 0.201, 12.546], [9.958, 7.572, 15.991], [6.511, 1.674, 17.476], [6.289, 1.655, 14.99], [9.816, 2.429, 15.711], [6.109, 1.831, 12.143], [6.323, 4.434, 12.066], [8.347, 9.138, 12.279], [9.74, 9.208, 14.164], [7.954, 5.507, 15.398], [3.789, 5.531, 15.357]]}, "structure_after_r2SCAN": {"cell_angstrom": [10.5, 10.5, 29.0], "elements": "O O O O Si O O Si Si Si O O Si O O O O Si Si O O O O O Si Si O Si O O O O O Si Si Si O Si Si Si Si O O O O O O Si O O O O O O O O O O Si Si Si O O Si O O Si O O O Si O O O O O Hf O O Hf O O O O Hf O O O O O O O Hf O Hf O Hf O O Hf O O Hf Hf Hf Hf O Hf Hf O O Hf O O Hf O O O O O O Hf Hf O Hf O O O O O Hf Hf Hf O O Hf O Hf O O Hf O O O Sr O Sr O Li O O Sr Li O Sr O Sr Sr O", "tags": "101101000001100010010001011001010111111110001101100101011110111010010001211112222122122111112211122211121112211212122121211121121212222212211222111111111111111", "positions_angstrom": [[2.35, 6.464, 10.591], [8.428, 9.501, 7.595], [1.183, 2.5, 9.814], [10.143, 6.223, 13.224], [6.46, 1.243, 6.119], [8.844, 4.141, 12.224], [7.334, 5.438, 5.836], [0.918, 10.482, 6.633], [5.293, 10.36, 8.364], [8.407, 6.592, 6.294], [3.147, 2.494, 6.202], [0.715, 9.044, 18.415], [7.553, 8.005, 11.422], [2.041, 4.934, 6.172], [6.105, 4.55, 8.086], [6.341, 0.931, 7.711], [5.106, 0.195, 9.945], [0.314, 2.493, 8.446], [7.405, 8.448, 8.291], [2.022, 9.774, 10.344], [0.814, 1.424, 7.356], [8.409, 8.034, 5.464], [5.873, 8.886, 7.902], [2.809, 3.914, 11.266], [0.693, 5.272, 7.04], [5.22, 8.935, 13.003], [6.254, 9.941, 13.634], [3.574, 0.929, 6.247], [9.287, 2.164, 8.839], [5.412, 2.807, 9.87], [3.861, 0.274, 7.723], [3.935, 9.655, 12.286], [2.281, 0.068, 5.735], [0.715, 9.411, 9.464], [3.378, 5.418, 11.224], [9.466, 5.665, 11.914], [6.298, 5.944, 13.77], [0.91, 6.491, 9.832], [9.003, 1.11, 10.036], [9.602, 2.723, 12.667], [2.469, 10.211, 11.872], [7.872, 6.982, 7.786], [10.147, 10.115, 5.684], [5.003, 0.852, 5.449], [8.076, 6.422, 11.463], [0.246, 7.94, 9.931], [0.218, 3.897, 7.705], [5.98, 1.427, 10.581], [2.61, 1.356, 11.746], [9.927, 5.966, 6.269], [1.153, 6.205, 8.268], [4.728, 5.272, 10.274], [7.592, 0.254, 5.458], [1.463, 9.819, 13.047], [3.555, 4.084, 8.213], [5.972, 8.013, 11.857], [3.89, 5.798, 12.679], [7.432, 0.846, 10.085], [1.79, 2.662, 11.318], [6.264, 4.364, 6.454], [4.766, 6.256, 14.055], [9.977, 10.371, 9.803], [10.42, 5.465, 10.594], [4.898, 4.13, 9.126], [9.304, 1.616, 11.534], [6.743, 2.852, 6.004], [3.355, 4.049, 6.587], [0.705, 3.034, 12.488], [0.94, 9.397, 7.837], [4.732, 4.597, 5.898], [8.635, 9.6, 5.986], [7.55, 8.441, 9.862], [5.042, 9.37, 21.454], [8.844, 7.597, 19.548], [8.998, 0.539, 19.574], [6.507, 4.033, 18.652], [10.184, 4.296, 17.894], [7.811, 0.624, 23.213], [2.513, 9.368, 21.247], [1.271, 2.37, 22.836], [7.81, 7.626, 23.225], [8.792, 9.37, 17.513], [7.81, 4.119, 23.22], [5.367, 4.124, 23.262], [5.167, 0.647, 17.638], [5.367, 7.618, 23.264], [5.046, 2.372, 21.448], [6.088, 9.284, 17.64], [9.436, 2.348, 17.721], [8.904, 4.188, 19.59], [3.752, 4.186, 19.711], [3.699, 5.942, 17.651], [6.516, 2.371, 22.842], [10.289, 9.37, 21.456], [5.196, 4.419, 16.974], [10.428, 4.236, 15.946], [7.672, 2.259, 18.97], [5.369, 0.623, 23.264], [7.762, 5.879, 21.264], [6.514, 9.37, 22.845], [8.79, 5.858, 17.538], [3.441, 7.647, 19.581], [10.222, 0.399, 17.785], [1.265, 5.871, 22.838], [2.841, 2.439, 19.109], [2.466, 9.564, 19.124], [1.464, 3.834, 18.688], [3.928, 7.62, 21.733], [6.51, 5.871, 22.845], [4.155, 2.641, 17.628], [9.015, 2.227, 14.042], [9.175, 7.622, 21.747], [10.786, 0.442, 15.913], [7.76, 9.372, 21.26], [7.454, 5.842, 19.095], [5.044, 5.872, 21.445], [10.623, 4.124, 23.267], [0.776, 6.181, 18.264], [2.564, 7.624, 23.211], [6.469, 0.654, 19.466], [10.291, 5.874, 21.452], [2.493, 5.696, 19.158], [7.501, 9.393, 19.157], [3.831, 0.603, 19.532], [3.93, 4.122, 21.73], [4.574, 0.696, 15.798], [6.363, 3.868, 15.585], [2.517, 2.373, 21.247], [3.511, 9.2, 17.489], [2.564, 4.118, 23.204], [4.93, 7.65, 18.02], [3.932, 0.621, 21.731], [9.178, 4.123, 21.745], [10.624, 0.622, 23.265], [10.293, 2.374, 21.453], [1.269, 9.368, 22.837], [1.523, 0.923, 18.592], [9.181, 0.622, 21.742], [2.564, 0.618, 23.201], [6.259, 7.559, 19.514], [9.959, 7.635, 17.675], [2.514, 5.877, 21.252], [10.622, 7.619, 23.269], [7.766, 2.376, 21.258], [1.422, 5.773, 14.945], [4.512, 7.894, 14.118], [2.63, 10.097, 15.292], [6.222, 6.231, 17.305], [7.472, 0.122, 12.366], [10.471, 7.558, 15.78], [6.87, 1.605, 17.216], [6.521, 1.593, 14.762], [10.066, 2.316, 15.601], [6.178, 1.842, 12.101], [6.392, 4.384, 12.034], [8.463, 9.002, 12.239], [9.896, 9.249, 14.128], [8.212, 5.427, 15.19], [4.041, 5.438, 15.223]]}, "run_times": ["melt and quench of 2 cells with the learned potential PET-MAD, 64 runs (159 atoms): 2,457 to 6,247 s each on 4 vCPUs (AMD EPYC, Intel Xeon).", "r²SCAN relaxation, 128 runs (159 atoms): 148 to 805 s each on 16 vCPUs (AMD EPYC, Intel Xeon).", "HSE06 single point, 4 runs (159 atoms): 485 to 818 s each on 16 vCPUs (AMD EPYC, Intel Xeon)."]}